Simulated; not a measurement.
{"formula": "C12H11N3O7", "space_group": "P-1", "property": "refractive index and optical absorption", "method": {"name": "r²SCAN+rVV10 by independent particles, moved to HSE06's gap, without excitons, local fields, phonons or spin–orbit coupling", "program": "dft", "known_error": "In our tests on three crystals of molecules or rare-gas atoms the refractive index was 6 to 9% too high, partly because their relaxed cells are denser than the measured ones."}, "notes": ["Local fields, which are strong in a molecule or a molecular ion, would lower the index most along its bonds, and can halve the birefringence, though they hardly changed a carbonate's.", "The onsets rest on HSE06's gap, which is too narrow in such crystals, and leave out excitons, which lower a real edge and so take back much of that error, or reverse it. In our two tests, that gap lay 0.3 and 0.4 eV above the measured edge of absorption.", "Coordinates of k are in the reciprocal axes of the conventional cell.", "The remaining notes are on the crystal's structure and ground state.", "In a crystal of molecules, the gap in r²SCAN+rVV10 was typically 35 to 45% narrower than by G₀W₀ in our tests."], "values": {"refractive_index_at_long_wavelengths": 1.83, "electronic_permittivity": 3.34, "refractive_index_at_589_nm": 1.91, "refractive_index_at_589_nm_by_polarisation": {"at 23° from a": 1.69, "nearly perpendicular to the ac plane": 1.82, "at 22° from c": 2.18}, "birefringence_at_long_wavelengths": 0.397, "birefringence_at_589_nm": 0.493, "abbe_number": 12, "onset_of_direct_absorption_at_1_per_μm_eV": 3.43, "onset_above_band_gap_eV": 0.35, "onset_of_direct_absorption_at_10_per_μm_eV": 3.73, "direct_absorption_at_589_nm_per_μm": 0, "efficiency_of_an_ideal_solar_cell_0.5_μm_thick_by_direct_absorption_percent": 1.7}, "structure": {"cell": {"a": 6.632, "b": 7.438, "c": 14.139, "alpha": 88.52, "beta": 92.47, "gamma": 64.52}, "sites": [["C", "2i", 0.0348, 0.2505, 0.4985], ["C", "2i", 0.0998, 0.1554, 0.1165], ["C", "2i", 0.1355, 0.9991, 0.1844], ["C", "2i", 0.1738, 0.1192, 0.0259], ["C", "2i", 0.1939, 0.2523, 0.4396], ["C", "2i", 0.2463, 0.2648, 0.6335], ["C", "2i", 0.255, 0.802, 0.1557], ["C", "2i", 0.2939, 0.9238, 0.0024], ["C", "2i", 0.3352, 0.7643, 0.0669], ["C", "2i", 0.3855, 0.2618, 0.4794], ["C", "2i", 0.4107, 0.2661, 0.5781], ["C", "2i", 0.482, 0.7224, 0.6726], ["H", "2i", 0.069, 0.9045, 0.305], ["H", "2i", 0.1199, 0.7534, 0.526], ["H", "2i", 0.1409, 0.242, 0.9755], ["H", "2i", 0.1635, 0.248, 0.3642], ["H", "2i", 0.2491, 0.2732, 0.7097], ["H", "2i", 0.2795, 0.6797, 0.205], ["H", "2i", 0.3376, 0.7086, 0.6989], ["H", "2i", 0.4273, 0.6127, 0.047], ["H", "2i", 0.3632, 0.4069, 0.3047], ["H", "2i", 0.4858, 0.8584, 0.6976], ["H", "2i", 0.4414, 0.7264, 0.3903], ["O", "2i", -0.0153, 0.4109, 0.2197], ["O", "2i", 0.0532, 0.0374, 0.2677], ["O", "2i", 0.1406, 0.5216, 0.9273], ["O", "2i", 0.1048, 0.7289, 0.3531], ["O", "2i", 0.3325, 0.029, 0.8527], ["O", "2i", 0.4506, 0.7334, 0.5707], ["O", "2i", 0.4764, 0.7108, 0.887], ["N", "2i", 0.0274, 0.6379, 0.8619], ["N", "2i", 0.0605, 0.2586, 0.5932], ["N", "2i", 0.3724, 0.8858, 0.908]], "relaxed_in": "r²SCAN+rVV10", "starting_structure": "a measured one from the Crystallography Open Database"}, "ground_state": {"method": "r²SCAN+rVV10", "program": "dft", "energy_above_hull_meV_per_atom": 479, "magnetic_order": "none"}, "notes_on_the_results": {"notes": ["Every transition is moved up by 0.95 eV, which makes the least direct gap 3.11 eV, as in HSE06. The band gap in HSE06 is 3.08 eV, and without phonons nothing is absorbed between the two.", "The transition across r²SCAN+rVV10's least direct gap, at a point near k = (0.55, 0.38, −0.37), is forbidden or nearly so: its Kane energy 2|p|²/m is under 0.01 eV. The first transition at that point whose mean Kane energy is 1 eV or more lies 1.69 eV higher.", "Direct absorption that is under 1 per μm, but can still matter in a thick piece, begins at the least direct gap of 3.11 eV.", "Some polarisation reaches 1 per μm at 3.41 eV, and at 3.56 eV all of them do, a spread of 0.15 eV. The first polarisation lies at 34° from c and the last at 21° from a, 86° apart.", "Up to 10 eV, the mean ε₂, smoothed by 0.1 eV, has 5 peaks, of which the lowest in energy and the most prominent are 4.8 at 3.9 eV, 4.0 at 4.9 eV, 3.1 at 6.5 eV and 1.4 at 7.4 eV.", "Sunlight (AM1.5G) offers 1.4 mA/cm² above the band gap of 3.08 eV, of which a film 500 nm thick on a mirror, with no reflection at its front, absorbs 0.7. With only the radiative loss of a perfect absorber with that gap, a film's efficiency would be 1.7%.", "The remaining notes are on the crystal's structure and ground state.", "Its volume ends 6% smaller than in the measured structure from which it began. The calculation leaves out thermal and zero-point expansion."]}, "run_times": {"this_property": ["HSE06 single point with band energies (66 atoms, 18 k-points, bands at 7 k-points): 67 s on 32 vCPUs (Intel Xeon).", "r²SCAN+rVV10 single point with independent-particle optics (66 atoms, 32 k-points, 16-point k-mesh for the optics, 271 bands, k·p interpolation between the k-points): 71 s on 16 vCPUs (Intel Xeon).", "r²SCAN+rVV10 single point with independent-particle optics (66 atoms, 32 k-points, 1 k-point for the optics, 85 empty bands): 59 s on 16 vCPUs (Intel Xeon).", "Together these used 70 vCPU-minutes."]}}